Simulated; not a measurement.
{"formula": "ZnScInTe3", "space_group": "Cmcm", "property": "band gap under pressure", "method": {"name": "r²SCAN+rVV10, from cells of slightly less and more volume with the shape and atoms relaxed, at 0 K", "program": "dft", "known_error": "In our tests of r²SCAN on nine mostly stiff crystals without moments, the gap's dE/d ln V was on average 1.0 eV from the measured one and its dE/dP 7 meV per GPa, though a soft crystal's error per GPa can be many times that."}, "notes": ["The slopes leave out spin–orbit coupling, which can change them.", "The remaining notes are on the crystal's structure and ground state.", "Without spin–orbit coupling, a narrow gap in r²SCAN+rVV10 of a compound of Sb, Te, Hg or Tl can be too wide as well as too narrow."], "values": {"gap_slope_with_pressure_meV_per_GPa": -119, "gap_slope_with_log_volume_eV": 3.48, "least_direct_gap_slope_with_log_volume_eV": 2.41, "hydrostatic_bulk_modulus_GPa": 29.2}, "structure": {"cell": {"a": 4.195, "b": 14.911, "c": 11.025}, "sites": [["Zn", "4c", 0, 0.4647, 0.25], ["Sc", "4a", 0, 0, 0], ["In", "4c", 0, 0.7577, 0.25], ["Te", "4c", 0, 0.0752, 0.25], ["Te", "8f", 0, 0.3662, 0.0532]], "relaxed_in": "r²SCAN+rVV10", "starting_structure": "a calculated one from the Open Quantum Materials Database"}, "ground_state": {"method": "r²SCAN+rVV10", "program": "dft", "energy_above_hull_meV_per_atom": 40, "band_gap_eV": 0.79, "band_gap_with_spin_orbit_eV": 0.7, "magnetic_order": "none"}, "notes_on_the_results": {"notes": ["With 2% less and more volume (steps of 0.02 in ln V), and the shape and atoms relaxed, the pressure changes by +0.62 and −0.55 GPa, which is a bulk modulus of 29.2 GPa. Each 1% of volume changes a by 0.18%, b by 0.53% and c by 0.29%.", "The r²SCAN+rVV10 gap changes by −72 meV when squeezed and by +67 meV when stretched, so dE/d ln V is 3.48 eV and dE/dP is −119.2 meV per GPa.", "The least direct gap changes by −49 meV when squeezed and by +48 meV when stretched, so its dE/d ln V is 2.41 eV and its dE/dP is −82.5 meV per GPa."]}, "run_times": {"this_property": ["r²SCAN+rVV10 relaxation in a fixed cell, 6 runs (12 atoms, 120 k-points): from 9 s (1 step) to 25 s (5 steps) on 16 vCPUs (AMD EPYC), summing to 1.8 min.", "r²SCAN+rVV10 single point with band energies, 3 runs (12 atoms, 80 k-points, bands at 58 k-points): 10 to 11 s each on 16 vCPUs (AMD EPYC), summing to 32 s.", "Together these used 37 vCPU-minutes."]}}